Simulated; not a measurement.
{"formula": "MnFe2InC", "space_group": "C2/m", "property": "plasma frequency and Fermi velocity", "method": {"name": "r²SCAN", "program": "The DFT code and BoltzTraP2 26.3.1", "known_error": "In our tests on 28 metals, its plasma frequencies missed the measured ones by 13% in the median and were mostly too high, most of all in the magnets Fe and FeSn, at 1.7 and 2.6 times the measured."}, "notes": ["BoltzTraP2 interpolated the bands from 424 irreducible k-points. The sums over the Fermi surface are at 300 K, without spin–orbit coupling. The plasma frequency is Drude's, unscreened. All electrons are taken to have one mean free path λ, which isn't calculated. Correlations that make electrons heavier are left out.", "These are the figures of the magnetic order that is given, and can change much with that order.", "The remaining notes are on the crystal's structure and ground state.", "r²SCAN puts the magnetic metals Cr, Fe and Co too low in energy beside many of their compounds, so one that has been made can seem unstable, most of all where that element is among its competing phases.", "r²SCAN can give a metal moments that are too large, or that the real one lacks, and can choose the wrong order."], "structure": {"cell": {"a": 5.741, "b": 5.453, "c": 4.045, "beta": 92.51}, "sites": [["Mn", "2a", 0, 0, 0], ["Fe", "4f", 0.25, 0.25, 0.5], ["In", "2b", 0, 0.5, 0], ["C", "2c", 0, 0, 0.5]], "relaxed_in": "r²SCAN", "starting_structure": "a calculated one from the Alexandria database"}, "values": {"plasma_frequency_eV": 2.77, "rms_fermi_velocity_1e5_m_per_s": 3.13, "resistivity_times_mean_free_path_1e-16_ohm_m2": 20.8, "lowest_plasma_frequency_eV": 2.57, "highest_plasma_frequency_eV": 3.1, "resistivity_times_mean_free_path_along_best_axis_1e-16_ohm_m2": 16.5, "resistivity_times_mean_free_path_along_worst_axis_1e-16_ohm_m2": 24.3}, "ground_state": {"method": "r²SCAN", "program": "dft", "energy_above_hull_meV_per_atom": 68, "magnetic_order": "antiferromagnetic"}, "notes_on_the_results": {"notes": ["The plasma frequency is 3.10 eV along b, 2.60 at 22° from [10−1] and 2.57 at 2° from [101], with a root mean square of 2.77. On their own k-mesh, these sums have 0.38 states per eV and atom at the Fermi level.", "The resistivity times λ is 16.5 × 10⁻¹⁶ Ω m² along b, 23.6 normal to the ab plane and 24.3 along a, with a harmonic mean of 20.8.", "The remaining notes are on the crystal's structure and ground state.", "The crystal's relaxation began in space group P4/mmm with 5 atoms in the primitive cell, and didn't keep that symmetry."]}, "run_times": {"this_property": ["r²SCAN single point with band energies, 3 runs (10 atoms, 700 k-points, spin-polarised): from 17 s (bands at 164 k-points) to 38 s (bands at 320 k-points) on 16 vCPUs, summing to 83 s.", "BoltzTraP2, band interpolation and Boltzmann transport, 2 runs (10 atoms): 4 s (8 bands, 164 irreducible k-points) and 5 s (10 bands, 424 irreducible k-points) on 4 vCPUs (AMD EPYC).", "Together these used 23 vCPU-minutes."]}}